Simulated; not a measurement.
{"formula": "LaZrIr2Al", "space_group": "I-4m2", "property": "plasma frequency and Fermi velocity", "method": {"name": "r²SCAN", "program": "The DFT code and BoltzTraP2 26.3.1", "known_error": "In our tests on 28 metals, its plasma frequencies missed the measured ones by 13% in the median and were mostly too high, most of all in the magnets Fe and FeSn, at 1.7 and 2.6 times the measured."}, "notes": ["BoltzTraP2 interpolated the bands from 180 irreducible k-points. The sums over the Fermi surface are at 300 K, without spin–orbit coupling. The plasma frequency is Drude's, unscreened. All electrons are taken to have one mean free path λ, which isn't calculated. Correlations that make electrons heavier are left out."], "values": {"plasma_frequency_eV": 3.5, "rms_fermi_velocity_1e5_m_per_s": 3.67, "resistivity_times_mean_free_path_1e-16_ohm_m2": 16.1, "lowest_plasma_frequency_eV": 2.85, "highest_plasma_frequency_eV": 3.78, "resistivity_times_mean_free_path_along_best_axis_1e-16_ohm_m2": 13.8, "resistivity_times_mean_free_path_along_worst_axis_1e-16_ohm_m2": 23.7}, "structure": {"cell": {"a": 4.213, "c": 11.717}, "sites": [["La", "2a", 0, 0, 0], ["Zr", "2c", 0, 0.5, 0.25], ["Ir", "4e", 0, 0, 0.3867], ["Al", "2d", 0, 0.5, 0.75]], "relaxed_in": "r²SCAN", "starting_structure": "a calculated one from the Alexandria database"}, "ground_state": {"method": "r²SCAN", "program": "dft", "energy_above_hull_meV_per_atom": 19, "magnetic_order": "none"}, "notes_on_the_results": {"notes": ["The plasma frequency is 3.78 eV in the ab plane and 2.85 along c, with a root mean square of 3.50. On their own k-mesh, these sums have 0.72 states per eV and atom at the Fermi level.", "The resistivity times λ is 13.8 × 10⁻¹⁶ Ω m² in the ab plane and 23.7 along c, with a harmonic mean of 16.1."]}, "run_times": {"this_property": ["r²SCAN single point with band energies, 3 runs (5 atoms, 512 k-points): from 15 s (bands at 87 k-points) to 30 s (bands at 320 k-points) on 4 vCPUs (AMD EPYC), summing to 64 s.", "BoltzTraP2, band interpolation and Boltzmann transport, 2 runs (5 atoms, 4 bands): 3 s (87 irreducible k-points) and 4 s (180 irreducible k-points) on 4 vCPUs (Intel Xeon).", "Together these used 4.7 vCPU-minutes."]}}